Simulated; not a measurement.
{"formula": "Li3AgZr2S6", "space_group": "C2/m", "property": "spin–orbit splittings at the band edges", "method": {"name": "r²SCAN with spin–orbit coupling", "program": "dft", "known_error": "In our tests on 11 semiconductors with no atom heavier than tellurium, r²SCAN's split-off energies were typically 5% under the measured ones (in Carrier and Wei, arXiv:cond-mat/0403409), while its gaps are usually too narrow, and its spin splittings have had only one test against measurement (Sakano et al., arXiv:1205.3005)."}, "notes": ["The bands, and so the gap, were made self-consistent with spin–orbit coupling, with no atom moved.", "The crystal has an inversion, which with time reversal keeps every level twofold, so no band's spins are split.", "Coordinates of k are in the reciprocal axes of the conventional cell.", "The remaining notes are on the crystal's structure and ground state.", "r²SCAN puts Cu's and Ag's filled d levels too high, so such a compound's gap is typically 0.6 to 1.1 eV too narrow, and can close."], "values": {"r²SCAN_gap_without_the_coupling_eV": 0.67, "r²SCAN_gap_with_the_coupling_eV": 0.67, "valence_top_at": "zone-boundary point k = (0.5, 0.5, 0)", "conduction_bottom_at": "near k = (0.94, 0, 0.01)", "valence_spin_splitting_meV": 0, "valence_spin_splitting_coefficient_α_eV_Å": 0, "conduction_spin_splitting_meV": 0, "conduction_spin_splitting_coefficient_α_eV_Å": 0}, "structure": {"cell": {"a": 16.332, "b": 3.706, "c": 7.576, "beta": 103.86}, "sites": [["Li", "2a", 0, 0, 0], ["Li", "4i", 0.3403, 0, 0.6695], ["Ag", "2c", 0, 0, 0.5], ["Zr", "4i", 0.3464, 0, 0.1808], ["S", "4i", 0.1711, 0, 0.0679], ["S", "4i", 0.1778, 0, 0.6024], ["S", "4i", 0.4979, 0, 0.2368]], "relaxed_in": "r²SCAN", "starting_structure": "a calculated one from the Alexandria database"}, "ground_state": {"method": "r²SCAN", "program": "dft", "energy_above_hull_meV_per_atom": 40, "magnetic_order": "none"}, "notes_on_the_results": {"notes": ["Without the coupling, neither edge is a threefold level that lies clear of the other bands, so no split-off energy is given."]}, "run_times": {"this_property": ["r²SCAN+SOC single point with band energies (12 atoms, 80 k-points, with a search for the band edges over many further k-points): 24 s on 16 vCPUs (Intel Xeon)."]}}